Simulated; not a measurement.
{"formula": "YRu2Ga2", "space_group": "I4/mmm", "property": "magnetic moments under pressure", "method": {"name": "r²SCAN, from cells of slightly less and more volume with the shape and atoms relaxed, at 0 K", "program": "dft", "known_error": "In our tests of r²SCAN on three strongly magnetic metals, the net moment's fall with pressure was within 12% of the measured one in two of them, but three times too small in YFe₂, and in 29 crystals whose d ln m/d ln V was 1 or more, another meta-GGA found no magnetic order in half, and typically differed by a factor of two in the rest."}, "notes": ["The remaining notes are on the crystal's structure and ground state.", "r²SCAN can give a metal moments that are too large, or that the real one lacks, and can choose the wrong order."], "caution": "Some of these results are doubtful; see the notes after them.", "values": {"log_moment_slope_with_log_volume": 1.36, "hydrostatic_bulk_modulus_GPa": 140}, "structure": {"cell": {"a": 3.971, "c": 22.41}, "sites": [["Y", "4e", 0, 0, 0.1263], ["Ru", "4d", 0, 0.5, 0.25], ["Ru", "4e", 0, 0, 0.4333], ["Ga", "4c", 0, 0.5, 0], ["Ga", "4e", 0, 0, 0.3212]], "relaxed_in": "r²SCAN", "starting_structure": "a calculated one from the Alexandria database"}, "ground_state": {"method": "r²SCAN", "program": "dft", "energy_above_hull_meV_per_atom": 42, "magnetic_order": "ferromagnetic", "kind_of_order_is_decided_in_this_method": false}, "notes_on_the_results": {"notes": ["With 2% less and more volume (steps of 0.02 in ln V), and the shape and atoms relaxed, in the same magnetic order, the pressure changes by +2.92 and −2.67 GPa, which is a bulk modulus of 140 GPa. Each 1% of volume changes a by 0.38% and c by 0.25%.", "The integral of the spin density's size, which is 0.27 μB per atom, changes by −2.66% when squeezed and by +2.77% when stretched, so d ln m/d ln V is 1.36. The net moment changes by −0.008 and +0.007 μB per formula unit.", "Its elastic constants didn't settle whether the structure is mechanically stable, and these results are for it with its symmetry kept.", "The remaining notes are on the crystal's structure and ground state.", "The magnetic order is undecided, since the lowest states are too close to rank with confidence.", "The ground state leaves out spin–orbit coupling, which is strong on Ru, and can change or remove the moments, and with them the order and any gap."]}, "run_times": {"this_property": ["r²SCAN relaxation in a fixed cell, 5 runs (10 atoms, 675 k-points, spin-polarised): from 19 s (2 steps) to 81 s (4 steps) on 16 vCPUs, summing to 2.8 min."]}}